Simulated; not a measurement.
{"formula": "Al2W3O12", "space_group": "Pbcn", "property": "relaxed structure and formation energy", "method": {"name": "r²SCAN", "program": "dft", "known_error": "On oxides and halides in our tests, it missed measured formation enthalpies by 0.07 eV per atom and volumes by 1% on average. Its competing phases and elements may have used one too. Put on one zero, their energies agreed within 0.13 meV per atom in nine of ten, but about one magnetic run in fifty ended in another state."}, "notes": ["The values with spin–orbit coupling rest on a further run, with no atom moved. All the others leave it out.", "The hull is built from a list of measured and predicted phases of these elements, in the same method. Most of those were relaxed by a learned potential and then loosely by DFT, which in a few left the potential's cell as it was.", "In our tests the cohesive energies of 22 transition metals missed by 0.4 eV per atom on average, and a compound carries its elements' errors in proportion.", "A label such as W1 counts that element's sites, in the structure's order.", "The formation energy is relative to fcc Al, bcc W and O₂ molecules.", "Our list of phases has no other structure of this formula, so none was compared.", "In a wide-gap oxide of Ti, V, Nb, Ta, Mo or W, the gap in r²SCAN is typically 0 to 15% below the measured edge of absorption, by our tests."], "structure": {"cell": {"a": 12.607, "b": 9.075, "c": 9.158}, "sites": [["Al", "8d", 0.1195, 0.2502, 0.0346], ["W", "4c", 0, 0.5239, 0.25], ["W", "8d", 0.1448, 0.1029, 0.3805], ["O", "8d", 0.0208, 0.1815, 0.4263], ["O", "8d", 0.0642, 0.3652, 0.8818], ["O", "8d", 0.0961, 0.4099, 0.1651], ["O", "8d", 0.1394, 0.0902, 0.9076], ["O", "8d", 0.1703, 0.1369, 0.193], ["O", "8d", 0.2444, 0.1818, 0.4922]], "relaxed_in": "r²SCAN", "before_relaxation": {"source": "a calculated one from the Materials Project", "space_group": "P2_1/c", "cell": {"a": 9.222, "b": 9.312, "c": 15.853, "beta": 125.54}, "sites": [["Al", "4e", 0.131, 0.0336, 0.3816], ["Al", "4e", 0.3682, 0.0317, 0.1181], ["W", "4e", 0.0249, 0.75, 0.4997], ["W", "4e", 0.2485, 0.1166, 0.8553], ["W", "4e", 0.4617, 0.6173, 0.8557], ["O", "4e", 0.0051, 0.6623, 0.0945], ["O", "4e", 0.0645, 0.6196, 0.9309], ["O", "4e", 0.0674, 0.0075, 0.7541], ["O", "4e", 0.1803, 0.1554, 0.0929], ["O", "4e", 0.1948, 0.1936, 0.3345], ["O", "4e", 0.2087, 0.6256, 0.567], ["O", "4e", 0.2749, 0.5895, 0.863], ["O", "4e", 0.2933, 0.0668, 0.9783], ["O", "4e", 0.3345, 0.0672, 0.5224], ["O", "4e", 0.4371, 0.5094, 0.7532], ["O", "4e", 0.4474, 0.0888, 0.8603], ["O", "4e", 0.4756, 0.6933, 0.3348]]}}, "values": {"formation_energy_eV_per_atom": -2.594, "energy_above_hull_meV_per_atom": 12, "cohesive_energy_eV_per_atom": 6.43, "band_gap_eV": 5.03, "gap_is_direct": false, "least_direct_gap_eV": 5.08, "density_g_per_cm3": 5.06, "volume_Å3_per_atom": 15.41, "magnetic_order": "none", "formation_energy_with_spin_orbit_eV_per_atom": -2.585, "band_gap_with_spin_orbit_eV": 4.98, "least_direct_gap_with_spin_orbit_eV": 5.02, "dimensions_of_bonding": 3, "is_polar": false, "nearest_neighbours_Å": {"W–O": 1.77, "Al–O": 1.86}, "neighbours": {"Al": "6 O at 1.86 to 1.91 Å [AlO₆ octahedron]", "W1 and W2": "4 O at 1.77 Å [WO₄ tetrahedron]", "O1, O2, O3, O4, O5 and O6": "1 W at 1.77 Å and 1 Al at 1.86 to 1.91 Å (W–O–Al 141 to 174°)"}, "shortest_distances_of_other_pairs_Å": {"Al–W": 3.45}, "lowest_mixture_of_other_formulas": [{"formula": "WO3", "space_group": "Pbcn", "share_of_atoms": 0.706, "formation_energy_eV_per_atom": -2.313, "structure_is_from": "the Materials Project"}, {"formula": "Al2O3", "space_group": "R-3c", "share_of_atoms": 0.294, "formation_energy_eV_per_atom": -3.308, "structure_is_from": "the Materials Project"}], "energy_above_that_mixture_meV_per_atom": 12}, "measured": ["Measured: density 5080 kg/m³.", "Measured: density 5.08 g/cm³."], "notes_on_the_results": {"notes": ["DFT reaches this structure both by itself and after a learned potential has taken the relaxation's first steps. No distortion of lower symmetry was looked for, except any that an order of spins or orbitals brings, so the crystal may be unstable against one.", "The crystal's relaxation began in space group P2_1/c with 68 atoms in the primitive cell, and ended within 0.03 Å of the higher symmetry of space group Pbcn.", "Through its 6 O, Al shares corners with 6 W. Through its 4 O, each W shares corners with 4 Al.", "The relaxed crystal is itself among the listed phases, one from the Materials Project, and the Materials Project or the COD lists a sample in that entry's space group, which needn't be the relaxed crystal's.", "No moments survive from a start with parallel spins.", "The band gap is indirect, from Γ to a point near k = (0, 0.39, 0). At their nearest, the two edges' k-points lie 0.27 Å⁻¹ apart. The least direct gap lies at a point near k = (0, 0.2, 0). Here k is in the reciprocal axes of the conventional cell."]}, "run_times": {"relaxation_and_ground_state": ["The learned potential PET-MAD, first guess at the structure, which DFT may not use (68 atoms): 27 s on 4 vCPUs (AMD EPYC).", "r²SCAN single point, 3 runs (68 atoms, 8 k-points): from 26 s (spin-polarised) to 35 s on 16 vCPUs (AMD EPYC), summing to 88 s.", "r²SCAN relaxation, 3 runs (68 atoms): from 23 s (8 k-points, 5 steps) to 93 s (36 k-points, 2 steps) on 16 vCPUs (AMD EPYC), summing to 2.6 min.", "r²SCAN single point with band energies, 4 runs (68 atoms, 8 k-points): from 21 s (bands at 10 k-points) to 81 s (bands at 50 k-points) on 16 vCPUs (AMD EPYC), summing to 2.9 min.", "r²SCAN+SOC single point with band energies (68 atoms, 8 k-points, bands at 15 k-points): 86 s on 16 vCPUs (AMD EPYC).", "Together these used 2.3 vCPU-hours."]}}